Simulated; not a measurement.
{"title": "First ligand exchange, on zinc-blende ZnS(110), with one H₂S for each top Zn, a third of them split into SH and H: Ti(NMe₂)₄ binds at S–H and loses NMe₂ as HNMe₂", "sort": "first ligand exchange", "process": "Steps of this sort occur in a precursor's half-cycle of atomic layer deposition. These molecules and this surface are one of many combinations that were calculated for comparison, and need not be a working process.", "equation": "S–H* + Ti(NMe₂)₄ → S–Ti(NMe₂)₃* + HNMe₂", "notation": "A star marks what is bound to the surface. NMe₂ is dimethylamido.", "surface": "zinc-blende ZnS(110), with one H₂S for each top Zn, a third of them split into SH and H", "molecules": ["Ti(NMe₂)₄, tetrakis(dimethylamido)titanium (TDMAT)", "HNMe₂, dimethylamine"], "series": [{"series": "on several surfaces: Ti(NMe₂)₄ binds at X–H and loses NMe₂ as HNMe₂", "what_changes": "the surface", "here": "zinc-blende ZnS(110), with one H₂S for each top Zn, a third of them split into SH and H"}, {"series": "on zinc-blende ZnS(110), with one H₂S for each top Zn, a third of them split into SH and H: M(NMe₂)₄ binds at S–H and loses NMe₂ as HNMe₂", "what_changes": "the central atom M", "here": "Ti"}, {"series": "on zinc-blende ZnS(110), with one H₂S for each top Zn, a third of them split into SH and H: TiL₄ binds at S–H and loses L as HL", "what_changes": "the ligand L", "here": "NMe₂"}], "method": {"slab": "The slab was cut from the bulk crystal, with 5 atomic layers and a bare, relaxed back. The lowest 2 are held. The top's arrangement is the lowest in DFT of several that annealing with the learned potential PET-MAD-S proposed. The cell has r²SCAN+rVV10's own lattice constants. Its whole H₂S molecules would probably leave at the temperatures of deposition. For this record DFT relaxed all but the 24 held atoms of the slab's 78 (Zn₃₀H₁₂S₃₆), in a periodic cell of 11.39 by 10.74 Å at 90° (1.22 nm²) that is 30 Å high.", "dft": "Plane-wave PAW DFT in our DFT code, with a cutoff of 510 eV (around which the plane waves fade out), a 2×2 mesh of k-points shifted from Γ by 0.5 and 0.5 of a step, Gaussian smearing of 0.01 eV and a dipole correction. Each gas is one molecule in a box, at the same cutoff. Structures were converged on r²SCAN+rVV10's own forces, to 0.03 eV/Å unless a doubt says otherwise, by our optimiser, in which a learned potential only chooses the next point. Each energy is then a single point with a search for lower electronic states, magnetic ones included. The values in HSE06-D3(BJ), rev-vdW-DF2, RPBE and ωB97M-V are such single points on r²SCAN+rVV10's structures, and not those methods' own minima or saddles. RPBE has no dispersion term, so can put a state that dispersion binds, as it does a large adsorbed molecule, far too high.", "search": "Paths were searched with the potential PET-MAD (PET-MAD-S 1.6, learned from r²SCAN without spin), with D3(BJ) added. From 18 choices of reacting atoms it relaxed 336 poses with the bonds half made, tried to climb from 49 of them to saddles, and drove the bonds from 30 other starts, and found 22 paths, repeats included. The choices were of these sorts: at an SH₂ bonded to one Zn, with that group's own hydrogen; at an SH bonded to one Zn, with that group's own hydrogen; at an SH bonded to three Zn, with that group's own hydrogen; at an S atom bonded to three Zn, with the proton of a neighbour, an SH₂ bonded to one Zn; at an SH₂ bonded to one Zn, with that group's own hydrogen, from a start that also touches an S atom bonded to three Zn; at an SH bonded to one Zn, with that group's own hydrogen, from a start that also touches an SH₂ bonded to one Zn; at an SH₂ bonded to one Zn, with that group's own hydrogen, from a start that also touches an SH bonded to one Zn; at an SH bonded to one Zn, with that group's own hydrogen, from a start that also touches an S atom bonded to three Zn. A second learned potential made 186 further searches for saddles and relaxed 200 poses of the adsorbed gas. The path that is given began as the second potential's proposal. One of the lowest paths was then tried in DFT. A lower path, or another reaction altogether, may exist. Any barrier between the gas and the path's start wasn't searched for in DFT.", "warnings": "The optimiser's points go through the program's interface for dynamics, which can warn of a trajectory's energy whenever the search jumps to an unrelated structure. A real change of electronic state at a given structure shows against its single point, and is then listed as a doubt."}, "known_errors": ["This sort of step missed our check against measurements. Against 4 measured apparent activation energies, of silanes with silica's OH and of water with Al–CH₃, with zero-point terms added, r²SCAN+rVV10 was off by 0.27 eV on average (31% of their mean size), and too low in 2. On the same structures the error was 0.26 eV (30%) in HSE06-D3(BJ), 0.28 eV (33%) in rev-vdW-DF2, 0.48 eV (56%) in RPBE. Of 5 differences over 0.3 eV between those cases, r²SCAN+rVV10 had the right sign in 3, and was off by 0.45 eV (55%) on average. One reference was measured in supercritical CO₂, and one is our slope through two measured rates. No barrier of a metal precursor, or on a nitride, was checked. As a rough test of energies, one molecule's ligand exchanges in r²SCAN+rVV10 released this share of a whole cycle's measured heat, which includes the film's condensation: 72% for Al₂O₃.", "In 97 random steps of this kind, searched with one potential, a second search with twice the tries found a path more than 0.1 eV lower, or one with no barrier, in 16, where barriers averaged 0.9 eV. Three slower ones hadn't ended, and neither search can find a mechanism that wasn't among its routes.", "On our structures, mostly of non-metals, VASP's single points repeated 133 of r²SCAN+rVV10's barriers to 0.008 eV on average (1% of their mean size), and 159 reaction energies to 0.012 eV (1%). A finer k-mesh moved such values by under 0.01 eV on average (under 1%), and by 0.17 eV at most.", "Energies are electronic ones, extrapolated to no smearing, with no zero-point, thermal or entropy terms and no spin–orbit coupling. They hold for this slab and coverage, and the slab's size wasn't varied for this case."], "reacting_bonds": {"site_and_mechanism": "at an SH₂ bonded to one Zn, with that group's own hydrogen, from a start that also touches an S atom bonded to three Zn (as the search began, since a pair that it drew together doesn't meet on the path)", "bonds_to_form": ["H70–N90", "Ti79–S69"], "bonds_to_break": ["S69–H70"], "pairs_that_the_search_drew_together": ["Ti79–S59"], "bonds_free_to_break_or_stay": ["Ti79–N90"]}, "outcome": "No barrier was found along this path. DFT followed it downhill to the reacted state. It starts 0.44 eV below the reactants apart, with the gas's nearest atom 2.3 Å from one of the surface's. The gas can also stay whole, as the adsorbed complex, and the barrier from that is unknown. The path's largest rise is from the path's end to the products apart.", "values": [{"quantity": "barrier from the path's start to its end", "definition": "No saddle was found, in r²SCAN+rVV10. The other methods didn't test that.", "eV": {"r²SCAN+rVV10": 0.0}}, {"quantity": "largest rise", "definition": "Each method's own largest rise from one state to a later one, between the reactants and the products, among the states that it calculated, but for the adsorbed complex. In r²SCAN+rVV10 it's from the path's end to the products apart.", "eV": {"r²SCAN+rVV10": 0.79, "HSE06-D3(BJ)": 0.7, "rev-vdW-DF2": 0.7, "RPBE": 0.07, "ωB97M-V": 0.82}, "agreement": "The slab's 4 methods with dispersion span 0.12 eV, or 15% of r²SCAN+rVV10's value."}, {"quantity": "adsorption energy", "definition": "The energy of the adsorbed complex less that of the reactants apart. It's negative where the gas binds, before it reacts. Only places near the reacting sites were searched.", "eV": {"r²SCAN+rVV10": -0.7, "HSE06-D3(BJ)": -0.77, "rev-vdW-DF2": -0.59, "RPBE": 1.02, "ωB97M-V": -0.8}, "agreement": "The slab's 4 methods with dispersion agree on the sign, and span 0.21 eV, or 30% of r²SCAN+rVV10's value. RPBE, without dispersion, has the opposite sign to r²SCAN+rVV10."}, {"quantity": "reaction energy", "definition": "The energy of the products apart less that of the reactants apart. It's negative where the step releases energy. The surface after was relaxed from this path's end, and may not be in its lowest form.", "eV": {"r²SCAN+rVV10": -1.11, "HSE06-D3(BJ)": -1.27, "rev-vdW-DF2": -0.99, "RPBE": -0.27, "ωB97M-V": -1.2}, "agreement": "The slab's 4 methods with dispersion agree on the sign, and span 0.28 eV, or 25% of r²SCAN+rVV10's value. RPBE, without dispersion, has the same sign as r²SCAN+rVV10."}, {"quantity": "reaction energy before anything leaves", "definition": "The energy of the path's end less that of the reactants apart.", "eV": {"r²SCAN+rVV10": -1.9, "HSE06-D3(BJ)": -1.96, "rev-vdW-DF2": -1.69, "RPBE": 0.07, "ωB97M-V": -2.02}, "agreement": "The slab's 4 methods with dispersion agree on the sign, and span 0.33 eV, or 17% of r²SCAN+rVV10's value. RPBE, without dispersion, has the opposite sign to r²SCAN+rVV10."}, {"quantity": "desorption energy of what leaves", "definition": "The energy of the products apart less that of the path's end. It includes the surface's relaxation afterwards, and no barrier to it was searched for.", "eV": {"r²SCAN+rVV10": 0.79, "HSE06-D3(BJ)": 0.7, "rev-vdW-DF2": 0.7, "RPBE": -0.34, "ωB97M-V": 0.82}, "agreement": "The slab's 4 methods with dispersion agree on the sign, and span 0.12 eV, or 15% of r²SCAN+rVV10's value. RPBE, without dispersion, has the opposite sign to r²SCAN+rVV10."}], "notes": ["The search met a form of the surface 0.08 eV below the one that it began from, and energies count from the lower. A state that doesn't share that form may be too high by about as much.", "A separate search over sites and conformers found no product of this equation alone that lies more than 0.05 eV below this path's."], "states": {"about": "All of these are r²SCAN+rVV10's, unless a key names another method. An atom's number is its place in the cell, and a bonded neighbour is any atom within about 1.3 times the sum of the covalent radii, which at a saddle can be a mere contact. Energies count from the surface before the step, with any arriving gas far away. Stiff vibrations are the harmonic ones above 1300 cm⁻¹, of the atoms around the reacting bonds alone. A slab's gap and edges are those of the whole thin slab at its k-points, surface states and underside included, so they aren't the material's own. Those points omit Γ, so they can overstate even the slab's gap, and serve only to compare states. Where a molecule has no bound empty level, its LUMO is a state of its box. The dipole is the whole cell's, and is positive where its positive end is on top.", "in_order": [{"state": "the surface before the step", "is": "a minimum", "lengths_Å": {"S69–H70": 1.36}, "stiff_vibrations_per_cm": [2245, 2476], "bonded_neighbours_Å": {"S59": "Zn54 2.29, Zn38 2.29, Zn50 2.29", "S69": "H70 1.36, H77 1.38, Zn53 2.43", "H70": "S69 1.36"}, "bader_charges_e": {"S59": -0.97, "S69": -0.14, "H70": 0.08}, "gap_eV": {"r²SCAN+rVV10": 3.69, "HSE06-D3(BJ)": 4.4}, "band_edges_from_the_vacuum_eV": {"r²SCAN+rVV10": {"highest_filled": -6.07, "lowest_empty": -2.38}, "HSE06-D3(BJ)": {"highest_filled": -6.53, "lowest_empty": -2.13}}, "dipole_e_Å": 0.3}, {"state": "the arriving gas", "is": "a molecule of TiC₈H₂₄N₄", "lengths_Å": {"Ti79–N90": 1.91}, "bonded_neighbours_Å": {"Ti79": "N90 1.91, N108 1.91, N99 1.91, N81 1.91", "N90": "C89 1.44, C91 1.45, Ti79 1.91"}, "bader_charges_e": {"Ti79": 2.07, "N90": -1.22}, "homo_lumo_gap_eV": {"r²SCAN+rVV10": 3.47, "HSE06-D3(BJ)": 4.55}}, {"state": "the adsorbed complex", "is": "a minimum off the path, the lowest that was found with the gas whole, which may lie at another site", "energy_eV": -0.7, "lengths_Å": {"Ti79–N90": 1.94, "Ti79–S61": 3.13, "N81–S61": 3.13}, "stiff_vibrations_per_cm": [2242, 2505], "bonded_neighbours_Å": {"S61": "H62 1.35, Zn49 2.27", "Ti79": "N99 1.91, N81 1.92, N90 1.94, N108 1.95", "N81": "C80 1.44, C82 1.44, Ti79 1.92", "N90": "C91 1.45, C89 1.45, Ti79 1.94"}, "bader_charges_e": {"S61": -0.55, "Ti79": 2.07, "N81": -1.19, "N90": -1.22, "sum over the atoms from the gas": -0.02}, "gap_eV": {"r²SCAN+rVV10": 2.37, "HSE06-D3(BJ)": 3.19}, "dipole_e_Å": 0.38}, {"state": "the path's start", "is": "no minimum, but the point from which DFT's free relaxation began, as the potential's search placed it", "energy_eV": -0.44, "lengths_Å": {"H70–N90": 3.05, "Ti79–S69": 4.57, "S69–H70": 1.35, "Ti79–S59": 6.38, "Ti79–N90": 1.92}}, {"state": "the path's end", "is": "a minimum", "energy_eV": -1.9, "lengths_Å": {"H70–N90": 1.03, "Ti79–S69": 2.67, "S69–H70": 2.83, "Ti79–S59": 5.6, "Ti79–N90": 2.2}, "stiff_vibrations_per_cm": [1476, 2550, 3202], "bonded_neighbours_Å": {"S59": "Zn54 2.27, Zn50 2.28, Zn38 2.29", "S69": "H77 1.35, Zn53 2.29, Ti79 2.67", "H70": "N90 1.03", "Ti79": "N99 1.88, N81 1.90, N108 1.94, N90 2.20, S69 2.67", "N90": "H70 1.03, C89 1.47, C91 1.48, Ti79 2.20"}, "bader_charges_e": {"S59": -0.96, "S69": -0.6, "H70": 0.42, "Ti79": 2.04, "N90": -1.14}, "gap_eV": {"r²SCAN+rVV10": 2.82, "HSE06-D3(BJ)": 3.85}, "dipole_e_Å": 1.11}, {"state": "the surface after the step", "is": "a minimum", "lengths_Å": {"Ti79–S69": 2.45, "Ti79–S59": 5.25}, "stiff_vibrations_per_cm": [2435], "bonded_neighbours_Å": {"S59": "Zn54 2.28, Zn50 2.28, Zn38 2.29", "S69": "H77 1.36, Zn53 2.34, Ti79 2.45", "Ti79": "N99 1.87, N108 1.88, N81 1.88, S69 2.45"}, "bader_charges_e": {"S59": -0.95, "S69": -0.64, "Ti79": 2.0}, "gap_eV": {"r²SCAN+rVV10": 3.2, "HSE06-D3(BJ)": 4.12}, "band_edges_from_the_vacuum_eV": {"r²SCAN+rVV10": {"highest_filled": -4.91, "lowest_empty": -1.71}, "HSE06-D3(BJ)": {"highest_filled": -5.39, "lowest_empty": -1.27}}, "dipole_e_Å": 1.09}, {"state": "the leaving gas", "is": "a molecule of C₂H₇N", "lengths_Å": {"H70–N90": 1.01}, "stiff_vibrations_per_cm": [1477, 3515], "bonded_neighbours_Å": {"H70": "N90 1.01", "N90": "H70 1.01, C89 1.45, C91 1.45"}, "bader_charges_e": {"H70": 0.34, "N90": -1.03}, "homo_lumo_gap_eV": {"r²SCAN+rVV10": 5.15, "HSE06-D3(BJ)": 5.61}}]}, "structures": {"about": "Positions in Å of the reacting groups and the atoms that hold them, with the vacuum along +z. The slab is periodic in its plane, so two bonded atoms may be printed a cell apart. The minima and saddles are r²SCAN+rVV10's.", "the path's start": "Zn38 1.91 2.75 11.91; Zn50 3.53 5.44 13.83; Zn53 -0.06 -0.04 13.68; Zn54 -0.01 5.14 13.72; S59 1.87 3.88 13.89; S69 0.27 1.30 15.68; H70 0.18 0.29 16.57; H77 1.66 1.32 15.72; Ti79 0.96 2.48 20.04; C80 -1.68 3.83 20.74; N81 -0.70 3.39 19.78; C82 -1.16 3.51 18.41; H83 -1.93 4.89 20.60; H84 -2.62 3.27 20.65; H85 -1.30 3.70 21.75; H86 -2.08 2.92 18.23; H87 -0.41 3.17 17.70; H88 -1.39 4.56 18.16; C89 1.85 -0.22 18.97; N90 0.82 0.63 19.54; C91 -0.36 -0.12 19.92; H92 1.49 -0.76 18.09; H93 2.71 0.38 18.67; H94 2.19 -0.98 19.69; H95 -1.10 0.53 20.39; H96 -0.12 -0.92 20.63; H97 -0.84 -0.60 19.05; C98 2.49 4.28 18.10; N99 2.45 3.28 19.14; C100 3.77 2.99 19.66; H101 1.48 4.52 17.76; H102 3.06 3.93 17.22; H103 2.96 5.21 18.44; H104 3.72 2.25 20.46; H105 4.44 2.59 18.89; H106 4.25 3.89 20.08; C107 1.36 1.38 22.89; N108 1.28 2.44 21.92; C109 1.58 3.74 22.48; H110 1.19 0.42 22.41; H111 2.34 1.35 23.38; H112 0.61 1.50 23.68; H113 1.51 4.52 21.72; H114 0.87 4.01 23.28; H115 2.59 3.78 22.91", "the path's end": "Zn38 1.88 2.73 11.91; Zn50 3.54 5.45 13.80; Zn53 -0.13 -0.04 13.76; Zn54 -0.02 5.16 13.67; S59 1.87 3.90 13.88; S69 -0.15 1.17 15.70; H70 2.28 0.66 17.06; H77 0.74 2.12 15.33; Ti79 -0.02 1.13 18.36; C80 -2.65 0.29 19.35; N81 -1.60 0.07 18.38; C82 -1.85 -1.11 17.58; H83 -3.61 0.49 18.85; H84 -2.79 -0.59 19.99; H85 -2.42 1.14 19.99; H86 -1.82 -2.03 18.20; H87 -1.12 -1.21 16.78; H88 -2.84 -1.07 17.11; C89 3.00 0.47 18.94; N90 1.94 0.24 17.94; C91 1.78 -1.20 17.67; H92 3.95 0.05 18.60; H93 3.13 1.54 19.10; H94 2.71 0.00 19.88; H95 1.09 -1.33 16.84; H96 1.39 -1.70 18.56; H97 2.74 -1.66 17.40; C98 -1.49 3.76 18.08; N99 -0.29 2.98 18.21; C100 0.91 3.68 17.79; H101 -2.35 3.18 18.43; H102 -1.67 4.03 17.03; H103 -1.43 4.69 18.66; H104 1.79 3.02 17.85; H105 0.85 4.01 16.75; H106 1.12 4.55 18.43; C107 0.21 -0.21 21.01; N108 0.30 1.03 20.27; C109 0.76 2.10 21.13; H110 -0.19 -1.01 20.37; H111 1.18 -0.54 21.41; H112 -0.47 -0.11 21.87; H113 0.79 3.04 20.59; H114 0.10 2.22 22.00; H115 1.77 1.90 21.53"}, "run_times": ["search for the step's paths with the learned potential PET-MAD and D3(BJ), 2 runs (115 atoms): 6,592 to 7,682 s each on 16 vCPUs (AMD EPYC).", "first guesses at the step's saddles with the learned potential PET-MAD and D3(BJ), 2 runs (115 atoms): 517 to 625 s each on 16 vCPUs (AMD EPYC).", "searches for saddles and their ends with a learned potential, and not DFT, 6 runs (115 atoms): 30 to 294 s each on one shared H100.", "turning groups about their bonds, with no energies, 2 runs: 2 to 4 s each on 4 vCPUs (AMD EPYC).", "relaxations with a learned potential, and not DFT, 3 runs (105 to 115 atoms): 34 to 51 s each on one shared H100.", "checks of the proposed structures with the learned potential PET-MAD and D3(BJ), 3 runs (115 atoms): 70 to 341 s each on 8 vCPUs (AMD EPYC, Intel Xeon).", "r²SCAN+rVV10 relaxation in our DFT code, with the learned potential PET-MAD choosing the steps, 16 runs (78 to 115 atoms): 49 to 699 s each on 16 vCPUs (AMD EPYC, Intel Xeon).", "r²SCAN+rVV10 single point in our DFT code, with a search for lower electronic states, 18 runs (78 to 115 atoms): 87 to 708 s each on 16 vCPUs (AMD EPYC, AMD EPYC 9755, Intel Xeon, Intel Xeon Platinum 8488C).", "r²SCAN+rVV10 relaxation of a molecule in our DFT code, with the learned potential PET-MAD choosing the steps (37 atoms): 38 s on 16 vCPUs (AMD EPYC).", "r²SCAN+rVV10 single point of a molecule in our DFT code, with a search for lower electronic states (37 atoms): 40 s on 16 vCPUs (AMD EPYC).", "r²SCAN+rVV10 search for saddles and their ends in our DFT code, with the learned potential PET-MAD choosing the steps, 2 runs (115 atoms): 524 to 33,086 s each on 16 vCPUs (AMD EPYC, Intel Xeon).", "search for the lowest product with the learned potential PET-MAD and D3(BJ) (115 atoms): 590 s on 16 vCPUs (AMD EPYC).", "r²SCAN+rVV10 relaxation of a molecule in our DFT code, with the learned potential PET-MAD choosing the steps, 3 runs (10 atoms): 28 to 29 s each on 8 vCPUs (AMD EPYC, Intel Xeon).", "r²SCAN+rVV10 single point of a molecule in our DFT code, with a search for lower electronic states, 3 runs (10 atoms): 26 to 30 s each on 8 vCPUs (AMD EPYC, Intel Xeon).", "rev-vdW-DF2 single point of a molecule in our DFT code, with a search for lower electronic states (37 atoms): 34 s on 16 vCPUs (AMD EPYC).", "RPBE single point of a molecule in our DFT code, with a search for lower electronic states (37 atoms): 15 s on 16 vCPUs (AMD EPYC).", "HSE06-D3(BJ) single point of a molecule in our DFT code, with a search for lower electronic states (37 atoms): 10 s on one H200.", "ωB97M-V single point of a molecule in our DFT code, with a search for lower electronic states (37 atoms): 20 s on one H200.", "rev-vdW-DF2 single point of a molecule in our DFT code, with a search for lower electronic states (10 atoms): 20 s on 8 vCPUs (AMD EPYC).", "RPBE single point of a molecule in our DFT code, with a search for lower electronic states (10 atoms): 12 s on 8 vCPUs (AMD EPYC).", "HSE06-D3(BJ) single point of a molecule in our DFT code, with a search for lower electronic states (10 atoms): 26 s on 8 vCPUs (AMD EPYC).", "ωB97M-V single point of a molecule in our DFT code, with a search for lower electronic states (10 atoms): 62 s on 8 vCPUs (AMD EPYC).", "rev-vdW-DF2 single point in our DFT code, with a search for lower electronic states, 4 runs (78 to 115 atoms): 67 to 146 s each on 16 vCPUs (AMD EPYC, Intel Xeon).", "RPBE single point in our DFT code, with a search for lower electronic states, 4 runs (78 to 115 atoms): 77 to 171 s each on 16 vCPUs (AMD EPYC, AMD EPYC 9755, Intel Xeon).", "HSE06-D3(BJ) single point in our DFT code, with a search for lower electronic states, 4 runs (78 to 115 atoms): 18 to 38 s each on one H100.", "ωB97M-V single point in our DFT code, with a search for lower electronic states, 4 runs (78 to 115 atoms): 55 to 109 s each on one H100.", "r²SCAN+rVV10 force constants by finite differences in our DFT code, 9 runs (37 to 115 atoms): 295 to 5,377 s each on 16 vCPUs (AMD EPYC, AMD EPYC 9755, Intel Xeon, Intel Xeon 6975P-C).", "r²SCAN+rVV10 force constants by finite differences in our DFT code, 2 runs (10 atoms): 92 to 225 s each on 8 vCPUs (AMD EPYC).", "rev-vdW-DF2 single points on 3 structures in our DFT code, with a search for lower electronic states (115 atoms): 218 s on 16 vCPUs (AMD EPYC).", "RPBE single points on 3 structures in our DFT code, with a search for lower electronic states (115 atoms): 669 s on 16 vCPUs (Intel Xeon).", "HSE06-D3(BJ) single points on 3 structures in our DFT code, with a search for lower electronic states (115 atoms): 68 s on one H100.", "ωB97M-V single points on 3 structures in our DFT code, with a search for lower electronic states (115 atoms): 273 s on one H100."]}